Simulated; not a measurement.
{"formula": "AgAl", "space_group": "P2_1/m", "property": "relaxed structure and formation energy", "method": {"name": "r²SCAN", "program": "dft", "known_error": "On alloys and other crystals with few anions or none in our tests, it missed measured formation enthalpies by 0.05 eV per atom and volumes by 1.5% on average. Its competing phases and elements may have used any of our builds. Put on one zero, their energies agreed within 0.13 meV per atom in nine of ten, but about one magnetic run in fifty ended in another state."}, "notes": ["A learned potential took the relaxation's first steps, and DFT finished it. No distortion of lower symmetry was looked for, except any that an order of spins or orbitals brings, so the crystal may be unstable against one.", "The hull is built from a list of measured and predicted phases of these elements, in the same method. Most of those were relaxed by a learned potential and then loosely by DFT, which in a few left the potential's cell as it was.", "In our tests the cohesive energies of 22 transition metals missed by 0.4 eV per atom on average, and a compound carries its elements' errors in proportion.", "The states at the Fermi level are averaged over about 0.1 eV.", "A label such as Ag1 counts that element's sites, in the structure's order.", "The formation energy is relative to fcc Ag and fcc Al."], "values": {"formation_energy_eV_per_atom": -0.019, "energy_above_hull_meV_per_atom": 24, "cohesive_energy_eV_per_atom": 3.25, "band_gap_eV": 0.0, "states_at_fermi_level_per_eV_per_atom": 0.22, "unenhanced_sommerfeld_coefficient_mJ_per_K2_per_mol_of_atoms": 0.52, "density_g_per_cm3": 6.65, "volume_Å3_per_atom": 16.84, "magnetic_order": "none", "dimensions_of_bonding": 3, "is_polar": false, "nearest_neighbours_Å": {"Ag–Al": 2.66}, "neighbours": {"Ag1": "6 Al at 2.66 to 2.80 Å and 5 Ag (2 at 2.84, 1 at 2.93 and 2 at 3.02 Å)", "Ag2": "6 Al at 2.68 to 2.74 Å and 5 Ag (3 at 2.93 and 2 at 3.02 Å)", "Al1": "6 Ag at 2.71 to 2.80 Å and 6 Al (2 at 2.93, 2 at 3.02 and 2 at 3.29 Å)", "Al2": "6 Ag (1 at 2.66, 1 at 2.68 and 4 at 2.73 Å) and 6 Al (2 at 2.81, 2 at 3.02 and 2 at 3.29 Å) [anticuboctahedron]"}, "lowest_mixture_of_other_formulas": [{"formula": "Ag3Al", "space_group": "R3", "share_of_atoms": 0.667, "formation_energy_eV_per_atom": -0.064, "structure_is_from": "the Materials Project"}, {"formula": "Al", "share_of_atoms": 0.333}], "energy_above_that_mixture_meV_per_atom": 24}, "measured": ["Measured on AlAg (R-3m): volume 17.18 Å³/atom (diffraction)."], "structure": {"cell": {"a": 6.65, "b": 3.023, "c": 6.729, "beta": 95.19}, "sites": [["Ag", "2e", 0.0207, 0.25, 0.1794], ["Ag", "2e", 0.4523, 0.25, 0.3148], ["Al", "2e", 0.3233, 0.25, 0.9166], ["Al", "2e", 0.8229, 0.25, 0.5066]], "relaxed_in": "r²SCAN", "before_relaxation": {"source": "a calculated one from the Alexandria database", "space_group": "P2_1/m", "cell": {"a": 6.669, "b": 3.065, "c": 6.83, "beta": 94.04}, "sites": [["Ag", "2e", 0.0167, 0.25, 0.1799], ["Ag", "2e", 0.4576, 0.25, 0.3149], ["Al", "2e", 0.3243, 0.25, 0.9236], ["Al", "2e", 0.8239, 0.25, 0.5137]]}}, "notes_on_the_results": {"notes": ["Another structure of this formula, one from Alexandria in space group Pmmn, lies 24 meV per atom below the crystal. That structure has a formation energy of −0.043 eV per atom and 16.4 Å³ per atom, and is listed with 4 atoms in its primitive cell. On its own mesh of k-points, that structure's gap is zero in r²SCAN.", "Another structure of this formula, in space group R-3m, lies 6 meV per atom below the crystal.", "The relaxed crystal is itself among the listed phases, one built by analogy with a form of AuAl.", "No lower state came from starting with parallel spins.", "Its electrons could fill whole bands, but these overlap the next by at least 1.54 eV."]}, "run_times": {"relaxation_and_ground_state": ["The learned potential PET-MAD, first guess at the structure, which DFT may not use (8 atoms): 19 s on 4 vCPUs (AMD EPYC).", "r²SCAN single point, 4 runs (8 atoms): from 12 s (224 k-points, light settings) to 35 s (224 k-points, spin-polarised, light settings) on 4 vCPUs (Intel Xeon), summing to 80 s.", "r²SCAN single point (8 atoms, 648 k-points): 9 s on 16 vCPUs (Intel Xeon).", "r²SCAN relaxation, 2 runs (8 atoms): 11 s (648 k-points, 4 steps) and 23 s (300 k-points, 7 steps) on 16 vCPUs.", "r²SCAN single point with band energies (8 atoms, 324 k-points, bands at 456 k-points): 17 s on 16 vCPUs (Intel Xeon).", "Together these used 23 vCPU-minutes."]}}